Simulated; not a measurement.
{"material": "amorphous SiO₂/largely crystalline HfO₂ with an oxide layer of 50% Dy and 50% Gd", "family": "dipole layers between amorphous silica and largely crystalline hafnia", "design": {"dopant": "Dy", "codopant": "Gd", "share": 50}, "added_cations_1e14_per_cm2": {"Dy": 3.63, "Gd": 3.63}, "method": "Learned potentials made this structure. NEP89 quenched the two films, and PET-MAD relaxed them, and then, with every mass set to 25 u, melted the middle of the stack at 5000 K, held it at 3200 K for 4.5 ps, cooled it to 1400 K in 9 ps and then to 100 K, and relaxed it. r²SCAN in VASP at 420 eV (PAW, Γ point, dipole correction) then relaxed it for up to 12 steps, towards 0.12 eV/Å. Atoms tagged 0 stayed where the potentials put them, and those tagged 2 moved as one body. A threshold shift is the vacuum step of a blank, which is the same stack with a layer of HfO₂, less this stack's. The learned potential is poor for open 4f shells, so it melted Y in place of Dy, and only the DFT relaxation tells the two apart. There Dy is trivalent, with its 4f electrons held in the core, so their levels are left out of the gap. The learned potential is poor for open 4f shells, so it melted Y in place of Gd, and only the DFT relaxation tells the two apart. There Gd is trivalent, with its 4f electrons held in the core, so their levels are left out of the gap. Our DFT code has no PAW file of Eu, Gd or Yb with 4f in the core, so VASP calculated these cells. The undoped ones are our DFT code's.", "check_against_measurements": "This method missed its check: for six elements, differences between mean shifts were 0.32 V off, where 0.25 was allowed and predicting no change gives 0.44. That supports a large change's direction, and not its size. The other quantities are unchecked. Measured with Dy alone, in other stacks: about −0.25 V from a 1 nm cap, of which an unknown share reached the interface (Van Elshocht et al., Journal of Vacuum Science and Technology B 27, 209, 2009). Measured with Gd alone, in other stacks: about −0.35 V from a cap of unknown dose, though +0.11 V without the gate's silicon overlayer (Caraveo-Frescas et al., Applied Physics Letters, 2012).", "limits": "There is no silicon channel, gate metal or fixed charge, and the layer was put at the interface by hand. The potentials have no explicit long-range electrostatics. PET-MAD's energies favour large dipoles more than r²SCAN's do, so it probably exaggerates differences between layers. The slab's free faces can set its gap. The melt's height is fixed by an assumed volume for each oxide, which the added thickness mostly repeats.", "note": "This is one small glass. Its step scatters from glass to glass by 0.6 to 1.2 V, depending on the layer, so only the mean of many is a prediction. A state's shares are of its weight inside VASP's PAW spheres, and another division would give other shares.", "caution": "Some of these results are doubtful; see the notes after them.", "zero_of_the_shifts": "The blank only adds HfO₂ to HfO₂, which should shift nothing, yet its vacuum step lies 0.26 ± 0.05 V from that of the stack with no layer, for an unknown cause. So the zero of these shifts is unsure by about that much, and those from the blank were mostly more negative than the measured ones.", "threshold_shift_of_all_cells_V": {"mean": -0.397, "standard_error": 0.07, "cells": 128, "mean_from_the_stack_with_no_layer": -0.133}, "r2SCAN": {"vacuum_step_hafnia_less_silica_eV": 0.375, "slab_gap_eV": 3.626, "highest_filled_state_shares": {"O": 0.95, "Si": 0.0, "Hf": 0.05, "Dy": 0.0, "Gd": 0.0}, "lowest_empty_state_shares": {"O": 0.49, "Si": 0.29, "Hf": 0.03, "Dy": 0.04, "Gd": 0.15}, "threshold_shift_V": -1.373, "largest_force_left_eV_per_angstrom": 0.106, "dopants": {"Dy": {"effective_coordination_number": 5.54, "oxygen_bond_angstrom": 2.255, "share_of_its_oxygens_on_Si": 0.38, "share_of_its_oxygens_on_Hf": 0.67}, "Gd": {"effective_coordination_number": 4.15, "oxygen_bond_angstrom": 2.225, "share_of_its_oxygens_on_Si": 0.59, "share_of_its_oxygens_on_Hf": 0.35}}, "Si_O_Si_bridges": 42, "oxygens_on_one_Si": 12, "O_O_bonds": 0}, "structure_from_the_learned_potentials": {"cell_angstrom": [10.5, 10.5, 29.0], "elements": "O O Si Si Si Si O Si O O O Si O O O O O O O O Si Si Si Si O O O O O O O Si O O O O O O Si O Si O O O Si Si Si Si O O Si Si Si O O O Si O O O O O O Si Si Si O O O O O O Hf O O O Hf O Hf O O Hf Hf O Hf O O O O Hf O Hf Hf O O O O O O O O O O O O O O O O Hf O O Hf Hf O Hf O O O O Hf Hf Hf O Hf Hf Hf Hf O O O O O O Hf O O O O Hf Hf O O Hf O O O Dy Gd Dy O O Gd Dy Gd O O O O Dy O O Gd O", "tags": "01000011111001110101001001000010001001101101101111101111101100010011000011211122222122212221112211222121211111121222211212121221121122211211212111111111111111111111", "positions_angstrom": [[1.488, 1.186, 6.834], [3.316, 1.478, 9.543], [5.208, 3.607, 6.178], [2.001, 6.512, 8.399], [0.108, 1.765, 7.528], [2.524, 10.424, 6.608], [1.539, 3.394, 10.427], [7.291, 3.3, 16.059], [5.622, 1.262, 10.584], [4.233, 7.322, 11.642], [8.745, 4.17, 15.81], [10.142, 4.735, 7.828], [2.964, 9.984, 8.127], [4.546, 9.507, 10.039], [6.883, 9.499, 10.967], [7.264, 5.801, 18.124], [0.076, 7.246, 5.034], [0.392, 8.341, 18.24], [6.92, 10.474, 6.046], [2.237, 8.974, 11.738], [5.449, 0.636, 6.38], [6.545, 5.991, 6.319], [5.138, 5.992, 11.542], [3.738, 6.014, 6.043], [5.057, 3.62, 7.794], [6.677, 3.601, 9.638], [7.717, 6.801, 5.563], [5.443, 2.107, 5.701], [2.614, 6.814, 5.21], [1.752, 9.341, 5.676], [2.218, 7.072, 9.892], [5.653, 4.68, 8.857], [9.348, 0.839, 7.019], [1.266, 7.563, 7.402], [0.076, 5.218, 14.046], [9.539, 5.99, 7.007], [3.376, 6.123, 7.628], [2.619, 10.286, 14.077], [10.441, 3.905, 10.629], [9.103, 8.836, 6.149], [5.442, 10.258, 11.154], [0.546, 1.464, 9.143], [10.342, 3.314, 7.048], [6.09, 4.208, 15.38], [6.933, 2.267, 10.514], [9.23, 7.217, 5.963], [2.802, 10.288, 12.519], [9.263, 5.503, 14.968], [4.802, 5.322, 10.072], [9.528, 4.194, 9.266], [1.864, 1.833, 10.132], [4.172, 0.146, 9.005], [2.636, 7.451, 11.408], [9.828, 2.766, 11.555], [10.416, 5.329, 11.397], [10.109, 7.523, 12.857], [0.379, 6.15, 12.705], [7.96, 9.428, 8.243], [1.849, 0.94, 11.603], [9.326, 9.466, 10.621], [6.523, 4.466, 5.752], [3.907, 4.44, 5.615], [3.986, 0.092, 5.86], [8.068, 9.988, 9.796], [1.427, 7.761, 5.786], [8.323, 10.082, 6.817], [7.202, 2.648, 12.031], [1.986, 6.437, 12.525], [5.176, 6.732, 5.852], [1.083, 5.178, 8.439], [6.45, 5.825, 7.97], [5.37, 0.556, 8.0], [7.49, 1.719, 19.9], [5.739, 8.174, 20.059], [7.481, 4.242, 22.144], [8.976, 9.62, 16.441], [7.769, 10.404, 15.187], [0.485, 3.136, 18.159], [7.482, 8.023, 23.522], [0.486, 6.776, 21.941], [3.981, 4.248, 22.153], [5.732, 5.359, 22.427], [3.979, 8.026, 23.528], [4.138, 3.168, 18.158], [5.732, 0.115, 22.435], [0.481, 4.247, 22.153], [9.231, 1.477, 23.915], [9.227, 0.385, 20.296], [2.23, 1.482, 23.923], [3.981, 2.778, 23.546], [5.731, 1.479, 23.913], [0.438, 7.033, 19.894], [3.999, 7.06, 19.785], [9.537, 6.698, 16.022], [2.231, 9.174, 23.959], [2.231, 3.927, 23.966], [2.26, 2.849, 20.024], [2.233, 5.684, 20.269], [9.228, 3.922, 23.964], [0.484, 9.501, 22.143], [3.974, 1.529, 21.96], [2.095, 8.781, 16.491], [2.23, 6.732, 23.906], [8.777, 10.403, 13.427], [7.48, 1.524, 21.958], [7.489, 0.441, 18.379], [4.49, 10.336, 12.44], [2.23, 8.175, 19.96], [3.904, 0.412, 18.222], [5.68, 4.414, 18.664], [8.005, 6.002, 14.103], [3.969, 6.777, 21.942], [2.221, 9.635, 18.564], [0.483, 8.024, 23.527], [5.733, 9.17, 23.954], [2.231, 0.12, 22.44], [7.481, 9.497, 22.136], [0.481, 0.343, 18.357], [5.753, 5.625, 20.314], [3.979, 9.501, 22.143], [9.204, 9.684, 18.532], [0.481, 2.777, 23.547], [5.719, 9.684, 18.572], [9.232, 6.727, 23.895], [0.479, 1.828, 19.747], [9.231, 5.358, 22.427], [2.231, 5.364, 22.431], [0.939, 7.153, 16.639], [9.183, 8.2, 20.015], [5.734, 3.924, 23.965], [4.07, 8.459, 18.182], [2.268, 0.358, 20.263], [5.729, 6.73, 23.893], [0.483, 1.529, 21.96], [7.481, 2.775, 23.543], [2.226, 5.728, 16.111], [7.413, 8.386, 18.212], [9.23, 9.168, 23.953], [5.668, 0.386, 20.266], [7.467, 7.035, 19.816], [9.233, 0.114, 22.436], [0.529, 5.871, 18.2], [7.479, 6.771, 21.939], [3.961, 1.785, 19.761], [5.982, 9.74, 16.399], [9.225, 5.673, 20.227], [4.19, 5.749, 18.242], [7.035, 7.496, 16.22], [3.987, 9.205, 15.601], [9.252, 4.412, 18.345], [9.097, 2.886, 19.872], [8.048, 1.147, 9.914], [8.104, 8.095, 12.576], [6.862, 4.388, 13.146], [9.916, 0.697, 11.879], [4.773, 5.02, 12.837], [4.925, 7.21, 15.418], [6.718, 6.266, 11.749], [7.109, 8.658, 14.351], [2.279, 4.383, 18.425], [7.206, 3.218, 17.674], [5.828, 2.921, 20.031], [4.077, 5.393, 15.076], [7.419, 1.923, 15.274]]}, "structure_after_r2SCAN": {"cell_angstrom": [10.5, 10.5, 29.0], "elements": "O O Si Si Si Si O Si O O O Si O O O O O O O O Si Si Si Si O O O O O O O Si O O O O O O Si O Si O O O Si Si Si Si O O Si Si Si O O O Si O O O O O O Si Si Si O O O O O O Hf O O O Hf O Hf O O Hf Hf O Hf O O O O Hf O Hf Hf O O O O O O O O O O O O O O O O Hf O O Hf Hf O Hf O O O O Hf Hf Hf O Hf Hf Hf Hf O O O O O O Hf O O O O Hf Hf O O Hf O O O Dy Gd Dy O O Gd Dy Gd O O O O Dy O O Gd O", "tags": "01000011111001110101001001000010001001101101101111101111101100010011000011211122222122212221112211222121211111121222211212121221121122211211212111111111111111111111", "positions_angstrom": [[1.488, 1.186, 6.834], [3.331, 1.527, 9.456], [5.208, 3.607, 6.178], [2.001, 6.512, 8.399], [0.108, 1.765, 7.528], [2.524, 10.424, 6.608], [1.539, 3.446, 10.383], [7.331, 3.446, 15.955], [5.618, 1.241, 10.548], [4.298, 7.38, 11.558], [8.777, 4.286, 15.662], [10.142, 4.735, 7.828], [2.964, 9.984, 8.127], [4.519, 9.517, 10.051], [6.883, 9.493, 10.909], [7.264, 6.078, 17.839], [0.076, 7.246, 5.034], [0.33, 8.692, 17.98], [6.92, 10.474, 6.046], [2.284, 9.035, 11.694], [5.449, 0.636, 6.38], [6.545, 5.991, 6.319], [5.143, 6.005, 11.492], [3.738, 6.014, 6.043], [5.057, 3.62, 7.794], [6.68, 3.596, 9.618], [7.717, 6.801, 5.563], [5.443, 2.107, 5.701], [2.614, 6.814, 5.21], [1.752, 9.341, 5.676], [2.239, 7.122, 9.86], [5.653, 4.68, 8.857], [9.348, 0.839, 7.019], [1.266, 7.563, 7.402], [0.149, 5.249, 13.945], [9.539, 5.99, 7.007], [3.376, 6.123, 7.628], [2.534, 10.494, 13.983], [10.46, 4.012, 10.622], [9.103, 8.836, 6.149], [5.455, 10.246, 11.154], [0.543, 1.496, 9.133], [10.342, 3.314, 7.048], [6.135, 4.401, 15.351], [6.922, 2.262, 10.5], [9.23, 7.217, 5.963], [2.804, 10.377, 12.455], [9.296, 5.584, 14.785], [4.761, 5.303, 10.042], [9.515, 4.242, 9.264], [1.895, 1.899, 10.07], [4.172, 0.146, 9.005], [2.7, 7.518, 11.36], [9.815, 2.928, 11.581], [10.509, 5.48, 11.304], [10.243, 7.62, 12.888], [0.48, 6.232, 12.661], [7.96, 9.428, 8.243], [1.908, 1.01, 11.512], [9.348, 9.461, 10.576], [6.523, 4.466, 5.752], [3.907, 4.44, 5.615], [3.986, 0.092, 5.86], [8.078, 9.992, 9.788], [1.427, 7.761, 5.786], [8.323, 10.082, 6.817], [7.169, 2.616, 12.019], [2.084, 6.496, 12.478], [5.176, 6.732, 5.852], [1.083, 5.178, 8.439], [6.45, 5.825, 7.97], [5.37, 0.556, 8.0], [7.489, 2.09, 19.547], [5.718, 8.517, 19.733], [7.475, 4.629, 21.799], [9.032, 9.813, 16.183], [7.763, 10.572, 14.993], [0.495, 3.471, 17.859], [7.476, 8.41, 23.178], [0.48, 7.163, 21.596], [3.975, 4.635, 21.808], [5.726, 5.746, 22.082], [3.974, 8.413, 23.183], [4.136, 3.5, 17.817], [5.726, 0.501, 22.09], [0.476, 4.634, 21.808], [9.225, 1.864, 23.57], [9.212, 0.755, 19.966], [2.224, 1.869, 23.578], [3.975, 3.165, 23.202], [5.726, 1.866, 23.568], [0.437, 7.4, 19.586], [3.998, 7.399, 19.425], [9.442, 6.839, 15.799], [2.226, 9.561, 23.614], [2.225, 4.313, 23.621], [2.27, 3.202, 19.703], [2.255, 6.056, 19.93], [9.222, 4.309, 23.62], [0.478, 9.888, 21.798], [3.968, 1.916, 21.615], [2.021, 9.127, 16.276], [2.224, 7.119, 23.561], [8.748, 10.58, 13.263], [7.474, 1.911, 21.613], [7.492, 0.747, 18.059], [4.512, 10.339, 12.452], [2.249, 8.523, 19.581], [3.91, 0.72, 17.923], [5.678, 4.729, 18.371], [8.094, 6.01, 13.81], [3.963, 7.164, 21.597], [2.197, 10.003, 18.237], [0.477, 8.411, 23.183], [5.728, 9.557, 23.61], [2.226, 0.507, 22.096], [7.476, 9.884, 21.792], [0.47, 0.679, 18.057], [5.714, 5.983, 19.967], [3.974, 9.888, 21.798], [9.196, 10.009, 18.278], [0.475, 3.164, 23.202], [5.735, 10.009, 18.282], [9.227, 7.114, 23.55], [0.483, 2.169, 19.441], [9.225, 5.745, 22.082], [2.225, 5.751, 22.087], [0.81, 7.547, 16.358], [9.163, 8.552, 19.756], [5.728, 4.311, 23.62], [4.111, 8.77, 17.8], [2.254, 0.728, 19.935], [5.724, 7.117, 23.548], [0.477, 1.916, 21.615], [7.475, 3.162, 23.198], [2.141, 6.204, 15.823], [7.427, 8.693, 17.949], [9.224, 9.554, 23.608], [5.682, 0.752, 19.927], [7.468, 7.368, 19.522], [9.227, 0.501, 22.091], [0.527, 6.233, 17.906], [7.474, 7.158, 21.594], [3.958, 2.127, 19.441], [6.028, 9.98, 16.123], [9.222, 6.043, 19.91], [4.213, 6.065, 17.842], [7.075, 7.673, 16.041], [4.003, 9.357, 15.436], [9.279, 4.752, 18.095], [9.124, 3.232, 19.602], [8.06, 1.156, 9.905], [8.172, 8.038, 12.435], [6.831, 4.385, 13.108], [9.959, 0.801, 11.79], [4.772, 5.068, 12.797], [5.007, 7.391, 15.197], [6.732, 6.23, 11.616], [7.211, 8.762, 14.167], [2.258, 4.726, 18.148], [7.264, 3.425, 17.572], [5.789, 3.272, 19.74], [4.071, 5.572, 15.12], [7.392, 2.101, 15.112]]}, "notes_on_the_results": {"known_limit": "Where our DFT code holds a lanthanide's 4f shell in the core, it uses pslibrary's PAW files with an added f projector. That projector was set by agreement with VASP, so a repeat in VASP isn't wholly independent. "}, "run_times": ["melt and quench of 2 cells with the learned potential PET-MAD, 64 runs (164 atoms): 2,118 to 5,476 s each on 4 vCPUs (AMD EPYC, Intel Xeon).", "r²SCAN relaxation in VASP, 128 runs (164 atoms): 1,031 to 5,583 s each on 16 vCPUs (AMD EPYC, Intel Xeon).", "HSE06 single point in VASP, 4 runs (164 atoms): 1,487 to 2,239 s each on 16 vCPUs (AMD EPYC)."]}